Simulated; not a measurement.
{"formula": "AgV2F12", "space_group": "P-1", "property": "infrared spectrum", "method": {"name": "r²SCAN+rVV10, from the harmonic vibrations at Γ and the Born charges, with those charges from Berry phases, and with the electronic permittivity in HSE06", "program": "dft", "known_error": "In our tests of r²SCAN on 200 measured infrared and Raman lines of 41 crystals, half of the frequencies were within 1.6% and nine in ten within 7%, soft ones worst, but no intensity was compared with a measurement; none of those tests was on a magnet."}, "notes": ["In our tests HSE06's electronic permittivity was 5% below the measured one in MnO, and 7 to 25% below PBEsol+U's in four oxides.", "By symmetry, the optical modes are 21Ag, seen in Raman spectra alone; and 21Au, seen in infrared spectra alone.", "Only a few kinds of bond are examined in naming a mode's motion, so it may also stretch others.", "The lines are at their harmonic, transverse frequencies. Stability away from Γ wasn't calculated. Intensities are areas, averaged over directions and for a mole of the formula as it's written. A relative one has the largest as 100, and is null where symmetry forbids the line. Only the main shares of the kinetic energy are given.", "The remaining notes are on the crystal's structure and ground state.", "Without a U, the gap in r²SCAN+rVV10 of a compound with moments on an open d shell can be several times too narrow.", "r²SCAN+rVV10 can choose the wrong magnetic order, or give one to a crystal that really has none."], "caution": "Some of these results are doubtful; see the notes after them.", "values": {"infrared_active_lines": 21, "strongest_line_cm-1": 710, "its_intensity_km_per_mol": 1105, "total_intensity_km_per_mol": 6649, "highest_polar_longitudinal_frequency_cm-1": 825, "lines": [{"frequency_cm-1": 62, "symmetry": "Ag", "relative_intensity": null, "raman_active": true, "kinetic_energy": "F 79%, V 21%", "motion": "shifts VF₆ groups"}, {"frequency_cm-1": 71, "symmetry": "Au", "relative_intensity": 0, "raman_active": false, "kinetic_energy": "F 84%", "motion": "turns VF₆ groups"}, {"frequency_cm-1": 79, "symmetry": "Ag", "relative_intensity": null, "raman_active": true, "kinetic_energy": "F 78%, V 22%", "motion": "shifts VF₆ groups"}, {"frequency_cm-1": 87, "symmetry": "Ag", "relative_intensity": null, "raman_active": true, "kinetic_energy": "F 79%, V 21%", "motion": "shifts VF₆ groups"}, {"frequency_cm-1": 87, "symmetry": "Au", "relative_intensity": 0, "raman_active": false, "kinetic_energy": "F 87%", "motion": "turns VF₆ groups"}, {"frequency_cm-1": 101, "symmetry": "Au", "relative_intensity": 1, "raman_active": false, "kinetic_energy": "F 78%, Ag 21%", "motion": "turns VF₆ groups"}, {"frequency_cm-1": 103, "symmetry": "Ag", "relative_intensity": null, "raman_active": true, "kinetic_energy": "F 89%", "motion": "turns VF₆ groups"}, {"frequency_cm-1": 117, "symmetry": "Ag", "relative_intensity": null, "raman_active": true, "kinetic_energy": "F 100%", "motion": "turns VF₆ groups"}, {"frequency_cm-1": 120, "symmetry": "Au", "relative_intensity": 2, "raman_active": false, "kinetic_energy": "Ag 48%, F 47%"}, {"frequency_cm-1": 141, "symmetry": "Au", "relative_intensity": 4, "raman_active": false, "kinetic_energy": "F 74%, Ag 24%", "motion": "bends VF₆ groups"}, {"frequency_cm-1": 147, "symmetry": "Ag", "relative_intensity": null, "raman_active": true, "kinetic_energy": "F 91%", "motion": "bends VF₆ groups"}, {"frequency_cm-1": 171, "symmetry": "Au", "relative_intensity": 3, "raman_active": false, "kinetic_energy": "F 75%, Ag 24%", "motion": "bends VF₆ groups"}, {"frequency_cm-1": 176, "symmetry": "Ag", "relative_intensity": null, "raman_active": true, "kinetic_energy": "F 96%", "motion": "bends VF₆ groups"}, {"frequency_cm-1": 179, "symmetry": "Au", "relative_intensity": 5, "raman_active": false, "kinetic_energy": "F 90%", "motion": "bends VF₆ groups"}, {"frequency_cm-1": 200, "symmetry": "Ag", "relative_intensity": null, "raman_active": true, "kinetic_energy": "F 88%", "motion": "bends VF₆ groups"}, {"frequency_cm-1": 209, "symmetry": "Ag", "relative_intensity": null, "raman_active": true, "kinetic_energy": "F 98%", "motion": "bends VF₆ groups"}, {"frequency_cm-1": 220, "symmetry": "Au", "relative_intensity": 11, "raman_active": false, "kinetic_energy": "F 58%, Ag 24%, V 18%"}, {"frequency_cm-1": 243, "symmetry": "Au", "relative_intensity": 13, "raman_active": false, "kinetic_energy": "F 82%", "motion": "bends VF₆ groups"}, {"frequency_cm-1": 253, "symmetry": "Ag", "relative_intensity": null, "raman_active": true, "kinetic_energy": "F 62%, V 38%", "motion": "bends VF₆ groups"}, {"frequency_cm-1": 268, "symmetry": "Au", "relative_intensity": 41, "raman_active": false, "kinetic_energy": "F 59%, V 35%", "motion": "bends VF₆ groups"}, {"frequency_cm-1": 288, "symmetry": "Au", "relative_intensity": 24, "raman_active": false, "kinetic_energy": "F 62%, V 36%", "motion": "bends VF₆ groups"}, {"frequency_cm-1": 304, "symmetry": "Au", "relative_intensity": 4, "raman_active": false, "kinetic_energy": "F 84%", "motion": "bends VF₆ groups"}, {"frequency_cm-1": 306, "symmetry": "Ag", "relative_intensity": null, "raman_active": true, "kinetic_energy": "F 86%", "motion": "bends VF₆ groups"}, {"frequency_cm-1": 310, "symmetry": "Ag", "relative_intensity": null, "raman_active": true, "kinetic_energy": "F 83%, V 17%", "motion": "bends VF₆ groups"}, {"frequency_cm-1": 316, "symmetry": "Au", "relative_intensity": 0, "raman_active": false, "kinetic_energy": "F 98%", "motion": "bends VF₆ groups"}, {"frequency_cm-1": 323, "symmetry": "Ag", "relative_intensity": null, "raman_active": true, "kinetic_energy": "F 98%", "motion": "bends VF₆ groups"}, {"frequency_cm-1": 350, "symmetry": "Ag", "relative_intensity": null, "raman_active": true, "kinetic_energy": "F 90%", "motion": "bends VF₆ groups"}, {"frequency_cm-1": 359, "symmetry": "Au", "relative_intensity": 8, "raman_active": false, "kinetic_energy": "F 88%", "motion": "bends VF₆ groups"}, {"frequency_cm-1": 369, "symmetry": "Ag", "relative_intensity": null, "raman_active": true, "kinetic_energy": "F 90%", "motion": "bends VF₆ groups"}, {"frequency_cm-1": 375, "symmetry": "Ag", "relative_intensity": null, "raman_active": true, "kinetic_energy": "F 100%", "motion": "stretches V–F antisymmetrically"}, {"frequency_cm-1": 377, "symmetry": "Au", "relative_intensity": 17, "raman_active": false, "kinetic_energy": "F 84%", "motion": "bends VF₆ groups"}, {"frequency_cm-1": 443, "symmetry": "Au", "relative_intensity": 65, "raman_active": false, "kinetic_energy": "F 94%", "motion": "stretches Ag–F"}, {"frequency_cm-1": 499, "symmetry": "Au", "relative_intensity": 69, "raman_active": false, "kinetic_energy": "F 93%", "motion": "stretches V–F antisymmetrically"}, {"frequency_cm-1": 511, "symmetry": "Ag", "relative_intensity": null, "raman_active": true, "kinetic_energy": "F 96%", "motion": "stretches V–F antisymmetrically"}, {"frequency_cm-1": 628, "symmetry": "Au", "relative_intensity": 69, "raman_active": false, "kinetic_energy": "F 83%, V 17%", "motion": "stretches V–F"}, {"frequency_cm-1": 655, "symmetry": "Ag", "relative_intensity": null, "raman_active": true, "kinetic_energy": "F 88%", "motion": "stretches V–F"}, {"frequency_cm-1": 710, "symmetry": "Au", "relative_intensity": 100, "raman_active": false, "kinetic_energy": "F 70%, V 30%", "motion": "stretches V–F antisymmetrically"}, {"frequency_cm-1": 711, "symmetry": "Ag", "relative_intensity": null, "raman_active": true, "kinetic_energy": "F 68%, V 32%", "motion": "stretches V–F antisymmetrically"}, {"frequency_cm-1": 730, "symmetry": "Au", "relative_intensity": 71, "raman_active": false, "kinetic_energy": "F 81%, V 19%", "motion": "stretches V–F"}, {"frequency_cm-1": 733, "symmetry": "Ag", "relative_intensity": null, "raman_active": true, "kinetic_energy": "F 71%, V 29%", "motion": "stretches V–F antisymmetrically"}, {"frequency_cm-1": 742, "symmetry": "Au", "relative_intensity": 92, "raman_active": false, "kinetic_energy": "F 73%, V 27%", "motion": "stretches V–F antisymmetrically"}, {"frequency_cm-1": 787, "symmetry": "Ag", "relative_intensity": null, "raman_active": true, "kinetic_energy": "F 69%, V 31%", "motion": "stretches V–F antisymmetrically"}]}, "structure": {"cell": {"a": 4.873, "b": 5.241, "c": 8.583, "alpha": 75.7, "beta": 87.54, "gamma": 64.85}, "sites": [["Ag", "1a", 0, 0, 0], ["V", "2i", 0.2379, 0.5244, 0.7252], ["F", "2i", 0.1464, 0.2603, 0.2699], ["F", "2i", 0.1914, 0.2914, 0.6307], ["F", "2i", 0.213, 0.2792, 0.9258], ["F", "2i", 0.2841, 0.7528, 0.5564], ["F", "2i", 0.2956, 0.7362, 0.8612], ["F", "2i", 0.3637, 0.6854, 0.2349]], "relaxed_in": "r²SCAN+rVV10", "starting_structure": "a guess, made by putting other elements into another crystal's structure, and relaxing or resizing it with learned potentials"}, "ground_state": {"method": "r²SCAN+rVV10", "program": "dft", "energy_above_hull_meV_per_atom": 0, "magnetic_order": "ferromagnetic", "kind_of_order_is_decided_in_this_method": false}, "notes_on_the_results": {"notes": ["The second strongest line, at 742 cm⁻¹, is 92% as strong as the strongest, so a small error could make them change places.", "The Born charges, as means over directions and each element's atoms, are 2.35 for Ag, 5.17 for V and −1.06 for F. A line's dipole needn't follow from the mean Born charges, since their principal values run from 1.68 to 2.99 for Ag and from −2.68 to −0.38 for F.", "The remaining notes are on the crystal's structure and ground state.", "The magnetic order is undecided, since the lowest states are too close to rank with confidence."]}, "run_times": {"this_property": ["r²SCAN+rVV10 finite-difference Γ-point phonons with their ground state (15 atoms, 126 k-points, spin-polarised): 14 min on 16 vCPUs (Intel Xeon).", "r²SCAN+rVV10 single point with Berry-phase polarisation, 46 runs (15 atoms, 280 k-points, spin-polarised): 16 to 81 s each on 16 vCPUs, summing to 24 min.", "HSE06 single point (15 atoms, 48 k-points, spin-polarised): 84 s on 16 vCPUs (Intel Xeon).", "HSE06 DFPT permittivity and Born charges with their ground state (15 atoms, 48 k-points, further k-points of its own for the field's response, spin-polarised): 12 min on 32 vCPUs (Intel Xeon).", "Together these used 17 vCPU-hours."]}}